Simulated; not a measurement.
{"formula": "Sr3BiSe4", "space_group": "I4/mmm", "property": "relaxed structure and formation energy", "method": {"name": "r²SCAN+rVV10", "program": "our DFT code"}, "notes": ["A learned potential took the relaxation's first steps, and DFT finished it. No distortion of lower symmetry was looked for, except any that an order of spins or orbitals brings, so the crystal may be unstable against one.", "The values with spin–orbit coupling rest on a further run, with no atom moved. All the others leave it out. In our tests on six compounds, our DFT code and VASP differed by 0.01 eV per atom on average in the coupling's effect on the formation energy.", "The hull is built from a list of measured and predicted phases of these elements, in the same method. Most of those were relaxed by a learned potential and then loosely by DFT, which in a few left the potential's cell as it was.", "Without spin–orbit coupling, which lowers free atoms of Tl, Pb, Bi and Po, the cohesive energy is too high.", "The states at the Fermi level are averaged over about 0.1 eV.", "A label such as Sr1 counts that element's sites, in the structure's order.", "The formation energy is relative to fcc Sr (ferromagnetic in r²SCAN+rVV10, unlike the real metal; the moments lower that metal by about 8 meV per Sr atom), rhombohedral Bi and trigonal Se.", "Our list of phases has no other structure of this formula, so none was compared."], "values": {"formation_energy_eV_per_atom": -1.805, "energy_above_hull_meV_per_atom": 79, "cohesive_energy_eV_per_atom": 4.2, "band_gap_eV": 0.0, "states_at_fermi_level_per_eV_per_atom": 0.11, "unenhanced_sommerfeld_coefficient_mJ_per_K2_per_mol_of_atoms": 0.27, "density_g_per_cm3": 5.45, "volume_Å3_per_atom": 30.0, "magnetic_order": "none", "formation_energy_with_spin_orbit_eV_per_atom": -1.823, "band_gap_with_spin_orbit_eV": 0.0, "states_at_fermi_level_with_spin_orbit_per_eV_per_atom": 0.11, "dimensions_of_bonding": 3, "is_polar": false, "nearest_neighbours_Å": {"Bi–Se": 3.02, "Sr–Se": 3.07}, "neighbours": {"Sr1": "6 Se (2 at 3.12 and 4 at 3.13 Å) [SrSe₆ octahedron]", "Sr2": "6 Se (2 at 3.07 and 4 at 3.13 Å) [SrSe₆ octahedron]", "Bi": "6 Se (2 at 3.02 and 4 at 3.13 Å) [BiSe₆ octahedron]", "Se1": "4 Sr (2 at 3.07 and 2 at 3.13 Å) and 2 Bi at 3.13 Å", "Se2": "1 Bi at 3.02 Å and 5 Sr (1 at 3.12 and 4 at 3.13 Å)"}, "lowest_mixture_of_other_formulas": [{"formula": "SrSe", "space_group": "Fm-3m", "share_of_atoms": 0.639, "formation_energy_eV_per_atom": -2.388, "structure_is_from": "the Materials Project"}, {"formula": "Sr4Bi6Se13", "space_group": "P2_1/m", "share_of_atoms": 0.319, "formation_energy_eV_per_atom": -1.122, "structure_is_from": "the Materials Project"}, {"formula": "Bi", "share_of_atoms": 0.042}], "energy_above_that_mixture_meV_per_atom": 79}, "structure": {"cell": {"a": 6.251, "c": 12.284}, "sites": [["Sr", "2a", 0, 0, 0], ["Sr", "4d", 0, 0.5, 0.25], ["Bi", "2b", 0, 0, 0.5], ["Se", "4c", 0, 0.5, 0], ["Se", "4e", 0, 0, 0.2541]], "relaxed_in": "r²SCAN+rVV10", "before_relaxation": {"source": "a calculated one from the Alexandria database", "space_group": "I4/mmm", "cell": {"a": 6.321, "c": 12.39}, "sites": [["Sr", "2a", 0, 0, 0], ["Sr", "4d", 0, 0.5, 0.25], ["Bi", "2b", 0, 0, 0.5], ["Se", "4c", 0, 0.5, 0], ["Se", "4e", 0, 0, 0.2546]]}}, "notes_on_the_results": {"notes": ["Through its 6 Se, Sr1 shares edges with 8 Sr and 4 Bi, and corners with 4 Sr (Sr–Se–Sr 180°) and 2 Bi. Through its 6 Se, Sr2 shares edges with 8 Sr and 4 Bi, and corners with 6 Sr (Sr–Se–Sr 178 to 180°). Through its 6 Se, Bi shares edges with 12 Sr, and corners with 2 Sr and 4 Bi (Bi–Se–Bi 180°).", "Weak moments appear on a coarse mesh of k-points, but not on the finest."], "on_the_method": {"known_error": "On compounds with a large volume per atom in our tests, it missed measured formation enthalpies by 0.06 eV per atom and volumes by 1.7% on average. Its competing phases and elements may have used any of our builds. Put on one zero, their energies agreed within 0.13 meV per atom in nine of ten, but about one magnetic run in fifty ended in another state."}}, "run_times": {"relaxation_and_ground_state": ["The learned potential PET-MAD, first guess at the structure, which DFT may not use (8 atoms): 19 s on 4 vCPUs (AMD EPYC).", "Our DFT code, r²SCAN+rVV10 single point, 5 runs (8 atoms): from 9 s (147 k-points, spin-polarised, light settings) to 17 s (392 k-points) on 4 vCPUs (AMD EPYC), summing to 59 s.", "Our DFT code, r²SCAN+rVV10 single point, 2 runs (8 atoms, 392 k-points, spin-polarised): 7 to 10 s each on 16 vCPUs (AMD EPYC).", "Our DFT code, r²SCAN+rVV10 relaxation (8 atoms, 147 k-points, spin-polarised, 5 steps): 13 s on 16 vCPUs (AMD EPYC).", "Our DFT code, r²SCAN+rVV10 single point with band energies (8 atoms, 200 k-points, bands at 100 k-points): 10 s on 16 vCPUs (AMD EPYC).", "Our DFT code, r²SCAN+rVV10 single point with density of states (8 atoms, 75 k-points, 600-point k-mesh for the density of states): 16 s on 4 vCPUs (AMD EPYC).", "Our DFT code, r²SCAN+rVV10+SOC single point with density of states (8 atoms, 75 k-points, 600-point k-mesh for the density of states): 14 s on 16 vCPUs (AMD EPYC).", "Together these used 21 vCPU-minutes."]}}